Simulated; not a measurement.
{"formula": "TlCu(SeO4)(OH)", "space_group": "P2_1/m", "property": "band gap", "method": {"name": "HSE06, without phonons or spin–orbit coupling, but for the values that name the coupling", "program": "dft", "known_error": "In our tests on nine magnetic oxides of copper, HSE06's gap was always wider than the measured one, by 1.4 eV on average."}, "notes": ["Whether the gap is direct is judged in the zone of the magnetic cell, which is twice as large as the crystal's primitive cell and folds its bands.", "Excitations within a partly filled d shell can absorb light far below this gap.", "That is with the moments along c, and is only an estimate, since a magnet's band edges may be other states in the two methods.", "The remaining notes are on the crystal's structure and ground state.", "r²SCAN can choose the wrong magnetic order, or give one to a crystal that really has none."], "structure": {"cell": {"a": 4.58, "b": 5.933, "c": 9.127, "beta": 94.81}, "sites": [["Tl", "2e", 0.0925, 0.25, 0.3842], ["Cu", "2a", 0, 0, 0], ["H", "2e", 0.4003, 0.25, 0.1048], ["Se", "2e", 0.4874, 0.25, 0.7709], ["O", "2e", 0.1878, 0.25, 0.1014], ["O", "2e", 0.6632, 0.25, 0.6226], ["O", "2e", 0.7332, 0.25, 0.9231], ["O", "4f", 0.2934, 0.0198, 0.7859]], "relaxed_in": "r²SCAN", "starting_structure": "a measured one from the Crystallography Open Database"}, "values": {"band_gap_eV": 3.84, "gap_type": "indirect", "least_direct_gap_eV": 4.06, "band_gap_with_spin_orbit_eV": 3.83, "sizes_of_the_largest_moments_within_atomic_spheres_μB": {"Cu": 0.77}}, "ground_state": {"method": "r²SCAN", "program": "dft", "energy_above_hull_meV_per_atom": 0, "band_gap_eV": 1.56, "band_gap_with_spin_orbit_eV": 1.55, "magnetic_order": "antiferromagnetic"}, "notes_on_the_results": {"notes": ["The gap with spin–orbit coupling is HSE06's, less the 0.01 eV that the coupling takes from the gap in r²SCAN on this structure."]}, "run_times": {"this_property": ["HSE06 single point with band energies (36 atoms, 18 k-points, bands at 7 k-points, spin-polarised): 79 s on 32 vCPUs (AMD EPYC)."]}}